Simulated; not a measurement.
{"formula": "ZnPd(NH3)4(C2O4)2·4H2O", "space_group": "I222", "property": "band gap", "method": {"name": "HSE06, without phonons or spin–orbit coupling, but for the values that name the coupling", "program": "dft", "known_error": "In our tests on crystals of molecules or rare-gas atoms, HSE06's gap was 2 to 4.6 eV narrower than our G₀W₀'s and 3.8 narrower than one measured band gap, though 0.3 above one edge of absorption."}, "notes": ["If this gap lies between the filled and the empty d levels of Pd, excitations within that shell can absorb light far below it.", "Coordinates of k are in the reciprocal axes of the conventional cell."], "structure": {"cell": {"a": 7.094, "b": 7.118, "c": 15.013}, "sites": [["N", "8k", 0.0027, 0.2068, 0.5952], ["H", "8k", 0.0016, 0.3617, 0.9456], ["H", "8k", 0.0175, 0.1481, 0.6569], ["H", "8k", 0.1171, 0.2867, 0.4046], ["H", "8k", 0.1103, 0.5048, 0.8124], ["H", "8k", 0.1133, 0.2975, 0.5873], ["Zn", "2a", 0, 0, 0], ["Pd", "2c", 0, 0, 0.5], ["C", "8k", 0.1101, 0.0052, 0.8191], ["O", "4g", 0, 0.2852, 0], ["O", "4j", 0, 0.5, 0.148], ["O", "8k", 0.1877, 0.0145, 0.7453], ["O", "8k", 0.1909, 0.0037, 0.8945]], "relaxed_in": "r²SCAN+rVV10", "starting_structure": "a calculated one from the Materials Project"}, "values": {"band_gap_eV": 5.07, "gap_type": "indirect", "valence_top_at": "zone-boundary point k = (0.5, 0.5, 0.5)", "conduction_bottom_at": "zone-boundary point k = (0, 0.5, 0.5)", "least_direct_gap_eV": 5.12, "least_direct_gap_at": "zone-boundary point k = (0.5, 0.5, 0.5)", "band_gap_with_spin_orbit_eV": 5.02}, "ground_state": {"method": "r²SCAN+rVV10", "program": "dft", "energy_above_hull_meV_per_atom": 57, "band_gap_eV": 3.58, "magnetic_order": "none"}, "notes_on_the_results": {"notes": ["The gap with spin–orbit coupling is HSE06's, less the 0.05 eV that the coupling takes from the gap in r²SCAN on this structure."]}, "run_times": {"this_property": ["HSE06 single point with band energies (42 atoms, 16 k-points, bands at 3 k-points): 37 s on 16 vCPUs (Intel Xeon).", "r²SCAN single point (42 atoms, 32 k-points): 27 s on 4 vCPUs (Intel Xeon).", "r²SCAN single point (42 atoms, 120 k-points): 26 s on 16 vCPUs (Intel Xeon).", "r²SCAN single point with band energies, 2 runs (42 atoms, 32 k-points): 14 s (bands at 15 k-points) and 18 s (bands at 31 k-points) on 16 vCPUs (Intel Xeon).", "r²SCAN+SOC single point with band energies (42 atoms, 32 k-points, with a search for the band edges over many further k-points): 3.6 min on 16 vCPUs (Intel Xeon).", "Together these used 85 vCPU-minutes.", "Of these, the runs added for a study of the band edges with spin–orbit coupling (methods run: r²SCAN, r²SCAN+SOC) used 75 vCPU-minutes.", "A calculation may also rest on runs that weren't added for it."]}}